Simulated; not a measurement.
{"formula": "Pt3Pb", "space_group": "Pm-3m", "property": "Seebeck coefficient against doping and temperature", "of": {"carriers": "holes"}, "method": {"name": "Boltzmann equation at a constant relaxation time, on r²SCAN's bands with spin–orbit coupling", "program": "The DFT code and BoltzTraP2 26.3.1", "known_error": "In our tests on six undoped semimetals at 300 K, it had the wrong sign in four, and missed the measured coefficients by 9 to 177 μV/K. In later tests with the DFT code on ScAs and WSi₂, whose bands overlap by over 1 eV, it had the right signs, and missed their small coefficients by up to 7 μV/K. Our only test on a doped crystal whose bands overlap by over 0.1 eV in r²SCAN was Cu₃SbSe₄, which is really a semiconductor, and there it missed measured coefficients by up to 340 μV/K."}, "notes": ["BoltzTraP2 interpolated the bands from 404 k-points that symmetry leaves distinct, and misses further points near the edges by about 1 meV.", "Each mass is that of one parabolic band with as many holes and the same conductivity or Seebeck coefficient. Those are of the holes alone, and count the undoped crystal's own among them.", "While one sign of carrier conducts, the coefficient depends on how the relaxation time changes with energy, and not on its length. The second set of values has scattering in proportion to the density of states, which in doped crystals missed measurements by more, nearly always falling short, and sometimes had the wrong sign. Among undoped semimetals it had the measured sign in CoSi, NbP, NbAs, TaAs and ScAs, but on r²SCAN's bands not in Fe₂VAl.", "Doping only moves the Fermi level in the static crystal's bands, which is crude at 10²¹ per cm³. Phonon drag and polarons are left out, and whether the crystal can be so doped or so heated isn't calculated."], "caution": "Some of these results are doubtful; see the notes after them.", "values": {"net_doping_per_cm3": [1e+18, 1e+19, 1e+20, 1e+21], "seebeck_coefficient_microvolt_per_K": {"300 K": [29, 29, 30, 32], "600 K": [25, 25, 28, 44], "900 K": [13, 13, 16, 39]}, "seebeck_coefficient_with_scattering_by_density_of_states_microvolt_per_K": {"300 K": [-63, -62, -58, -18], "600 K": [-82, -82, -81, -60], "900 K": [-75, -75, -75, -69]}, "conductivity_over_relaxation_time_1e18_per_ohm_m_s": {"300 K": [56, 56, 57, 67], "600 K": [61, 61, 62, 69], "900 K": [70, 70, 70, 76]}, "undoped_seebeck_coefficient_microvolt_per_K": {"300 K": 28, "600 K": 25, "900 K": 13}, "undoped_seebeck_coefficient_with_scattering_by_density_of_states_microvolt_per_K": {"300 K": -63, "600 K": -82, "900 K": -75}, "undoped_conductivity_over_relaxation_time_1e18_per_ohm_m_s": {"300 K": 56, "600 K": 61, "900 K": 70}, "undoped_carriers_of_each_sign_per_cm3": {"300 K": 7.8e+20, "600 K": 9.1e+20, "900 K": 1.1e+21}, "fermi_level_below_the_valence_band_top_eV": {"300 K": [0.07, 0.07, 0.08, 0.11], "600 K": [0.05, 0.05, 0.06, 0.1], "900 K": [0.03, 0.03, 0.03, 0.08]}, "conductivity_mass_in_electron_masses": {"300 K": [0.79, 0.79, 0.8, 0.92], "600 K": [0.94, 0.95, 0.95, 1.0], "900 K": [1.1, 1.1, 1.1, 1.1]}, "seebeck_mass_in_electron_masses": {"300 K": [3.6, 3.6, 3.6, 3.5], "600 K": [3.5, 3.5, 3.5, 3.4], "900 K": [3.2, 3.2, 3.2, 3.2]}, "highest_power_factor_over_relaxation_time_1e10_W_per_m_K2_s": {"300 K": 6.8, "600 K": 14, "900 K": 12}, "doping_at_that_power_factor_per_cm3": {"300 K": 1e+21, "600 K": 1e+21, "900 K": 1e+21}, "seebeck_coefficient_at_that_power_factor_microvolt_per_K": {"300 K": 32, "600 K": 44, "900 K": 39}, "overlap_of_these_bands_eV": 0.23}, "structure": {"cell": {"a": 4.093}, "sites": [["Pt", "3c", 0, 0.5, 0.5], ["Pb", "1a", 0, 0, 0]], "relaxed_in": "r²SCAN", "starting_structure": "a measured one from the Crystallography Open Database"}, "ground_state": {"method": "r²SCAN", "program": "dft", "energy_above_hull_meV_per_atom": 37, "magnetic_order": "none"}, "notes_on_the_results": {"notes": ["The undoped crystal's own electrons and holes change the coefficient by 10 μV/K or more up to 10²¹ per cm³ at 300 K, up to 10²¹ at 600 K and up to 10²¹ at 900 K, and the second set's often at heavier doping and lower temperature too. Those values hang on the overlap, and on giving electrons and holes the same relaxation time. HSE06 gives these bands no gap.", "The bands have an overlap of 0.23 eV, against an overlap of 0.45 eV without spin–orbit coupling. A narrow gap or an overlap can change much with the method, and these results with it.", "Within 0.3 eV of their top, the valence bands have maxima at a point near k = (0.09, 0.09, 0.09) (8 valleys) and at X (3 valleys, 0.01 eV lower). Here k is in the reciprocal axes of the conventional cell. Valleys with a barrier of under 15 meV between them count as one.", "If the real crystal has a gap, even HSE06 may leave it too narrow or closed, since the structure was relaxed without one, which can move the bonds that set it.", "The undoped values hang on the overlap, and the coefficient above all on the assumption that electrons and holes have the same relaxation time. At 300, 600 and 900 K the two sets disagree even in its sign, so the bands alone don't settle it.", "The highest power factor is sought among the dopings of 10¹⁷ to 10²¹ per cm³ that give the coefficient the carriers' own sign, and leave the Fermi level within 0.5 eV of the overlap. At 300, 600 and 900 K it is still rising at one of those limits. At 300, 600 and 900 K its coefficient is under 100 μV/K in size, so the carriers' own conduction of heat would leave a poor thermoelectric.", "The remaining notes are on the crystal's structure and ground state.", "Spin–orbit coupling takes the ground state's density of states at the Fermi level from 0.29 to 0.36 per eV per atom."]}, "run_times": {"this_property": ["r²SCAN+SOC single point with band energies (4 atoms, 686 k-points, bands at 35 k-points): 15 s on 4 vCPUs (Intel Xeon).", "r²SCAN+SOC single point with band energies, 2 runs (4 atoms, 686 k-points): 6 s (bands at 247 k-points) and 11 s (bands at 162 k-points) on 16 vCPUs.", "BoltzTraP2, band interpolation and Boltzmann transport (4 atoms, 9 bands, 404 irreducible k-points): 7 s on 4 vCPUs (AMD EPYC).", "BoltzTraP2, band interpolation and search for valleys (4 atoms, 9 bands, 404 irreducible k-points): 4 s on 4 vCPUs (AMD EPYC).", "Together these used 6.3 vCPU-minutes."]}}